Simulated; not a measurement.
{"formula": "Na2Co(PO4)F", "space_group": "P6_3/m", "property": "effective masses", "method": {"name": "r²SCAN+U without spin–orbit coupling or phonons, as the bare bands' conductivity masses, averaged over each edge's carriers at 300 K", "program": "The DFT code and BoltzTraP2 26.3.1"}, "notes": ["A carrier's mass is the harmonic mean over directions.", "The distance to the next band is the least at one k-point, among the states within 0.1 eV of the edge.", "The moments are held in their order, which a real crystal may have lost at 300 K. Another order, even of nearly the same energy, can halve or double a heavy mass.", "Values are capped at 50 mₑ. A heavier mass is only rough, and the interpolation's noise can make it far too light.", "These masses can depend strongly on the U, and with the same U two codes differed by a quarter in one of our tests. Real carriers in such a crystal may hop as small polarons, which are left out.", "Coordinates of k are in the reciprocal axes of the conventional cell.", "The remaining notes are on the crystal's structure and ground state.", "The measured crystal that matches it was made under high pressure, and may be only metastable at normal pressure.", "In our tests on oxides, the gap in r²SCAN with a U missed measured ones by 0.5 eV on average, and was about as often too wide as too narrow.", "r²SCAN+U can choose the wrong magnetic order, or give one to a crystal that really has none."], "caution": "Some of these results are doubtful; see the notes after them.", "values": {"electron_mass_mₑ": "over 50", "electron_masses_by_direction_mₑ": {"in the ab plane": "over 50", "along c": "over 50"}, "electron_density_of_states_mass_mₑ": 45, "effective_density_of_conduction_states_at_300_K_per_cm3": 7.7e+21, "conduction_bottom_at": "Γ", "distance_to_the_next_conduction_band_of_its_spin_eV": 0.0, "hole_mass_mₑ": 8.6, "hole_masses_by_direction_mₑ": {"in the ab plane": 38, "along c": 3.4}, "hole_density_of_states_mass_mₑ": 9.7, "effective_density_of_valence_states_at_300_K_per_cm3": 7.5e+20, "valence_top_at": "near k = (0.36, 0.28, 0)", "distance_to_the_next_valence_band_of_its_spin_eV": 0.0}, "structure": {"cell": {"a": 10.488, "c": 6.55}, "sites": [["Na", "2b", 0, 0, 0], ["Na", "4f", "1/3", "2/3", 0.0359], ["Na", "6h", 0.1419, 0.3157, 0.25], ["Co", "6g", 0.5, 0, 0], ["P", "6h", 0.37, 0.1908, 0.25], ["O", "6h", 0.2014, 0.1042, 0.25], ["O", "6h", 0.4344, 0.0853, 0.25], ["O", "12i", 0.142, 0.4283, 0.556], ["F", "6h", 0.1385, 0.6226, 0.25]], "relaxed_in": "r²SCAN+U (U = 2.3 eV on Co)", "starting_structure": "a measured one from the Crystallography Open Database"}, "ground_state": {"method": "r²SCAN+U", "program": "dft", "energy_above_hull_meV_per_atom": 0, "magnetic_order": "antiferromagnetic"}, "notes_on_the_results": {"notes": ["The conduction band comes within 0.02 eV of its bottom at a point near k = (0.36, 0.28, 0) too.", "Electrons, whose edge lies at Γ: 2700 mₑ in the ab plane and 880 along c, with a harmonic mean of 1600. Their band comes within 0.02 eV of that edge at a point near k = (0.36, 0.28, 0), where the gap counts as direct. Their density-of-states mass, with all bands and valleys, is 45.4 mₑ. At the edge's own wavevector, the next band of its spin lies 0.01 eV higher. Among the states within 0.1 eV of the edge, that vertical distance falls to zero.", "HSE06 puts the valence top at Γ, so the holes' masses may differ from these."], "on_the_method": {"known_error": "We have no test on magnets or on bands as narrow as its electrons' and holes', whose masses depend strongly on the functional and the U, and whose real carriers often hop as small polarons."}}, "run_times": {"this_property": ["r²SCAN+U single point with band energies, 7 runs (54 atoms, 96 k-points, spin-polarised): from 24 s (bands at 2 k-points) to 6.3 min (bands at 160 k-points) on 16 vCPUs, summing to 28 min.", "BoltzTraP2, band interpolation and Boltzmann transport (54 atoms, 22 bands, 135 irreducible k-points): 8 s on 4 vCPUs (Intel Xeon).", "Together these used 7.5 vCPU-hours."]}}